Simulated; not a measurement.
{"material": "Si/Si₀.₃₁₂₅Ge₀.₆₈₇₅ on Si₀.₈₄₃₇₅Ge₀.₁₅₆₂₅(001)", "family": "junctions of silicon, germanium and tin", "design": {"substrate": "Si0.84375Ge0.15625", "face": "001", "first": "Si", "second": "Si0.3125Ge0.6875"}, "junction": "Si/Si₀.₃₁₂₅Ge₀.₆₈₇₅ on Si₀.₈₄₃₇₅Ge₀.₁₅₆₂₅(001)", "substrate": "Si0.84375Ge0.15625", "face": "001", "method": "VASP. Each layer is strained to the substrate's lattice and relaxed in r²SCAN+rVV10. Its band edges are HSE06's, plus the shift that spin–orbit coupling gives the valence edge in r²SCAN. A superlattice of the two, relaxed in r²SCAN, lines them up. An alloy's conduction edge is the centre of its lowest unfolded valley. Its valence edge comes from the centre of its cell's three top levels, split again by the standard three-band formula, with its parents' calculated splitting under this strain and the cell's own strength of spin–orbit coupling.", "check_against_measurements": {"summary": "Against 19 measured junctions on (001), the barrier for holes missed by 0.10 eV on average, which passed narrowly. Most were measured by only one laboratory each, 17 have pure silicon as one side, and only three differ in tin, by up to 10%. The four barriers for electrons all join silicon to alloys with at most 35% germanium, so those in germanium-rich or tin alloys are unchecked, as are junctions of germanium with its tin alloys, the (110) face and the gaps.", "properties": {"barrier for holes": {"bar": "met", "least_change_taken_as_resolved": "0.2 eV"}, "barrier for electrons": {"bar": "missed, with only four measured junctions against the six needed, though those were 0.05 eV off on average", "least_change_taken_as_resolved": "0.2 eV"}}}, "limits": "The atoms are at rest and the interfaces abrupt. Each layer is taken as coherent and uniform, whether or not it could be grown so. This method's gaps are mostly too small, by up to about 0.3 eV in cubic III–V compounds, 0.5 in cubic II–VI ones and 0.9 in ZnO, so it can close a narrow gap that is really open. Against the centre of the top levels in cells of 256 atoms, in r²SCAN without spin–orbit coupling, an alloy's valence edge was mostly within 0.04 eV, but up to 0.12 too low in alloys of very unlike anions, whose highest, partly localised level lay up to 0.18 above it. The small cell also mixes the valleys, so the conduction edge can lie 0.3 eV above the cell's lowest level, and is then uncertain by about 0.1.", "definition": "A barrier is the step in energy that a carrier meets in passing from the first layer into the second, as the mean of the superlattice's two interfaces. For electrons it is the second layer's conduction edge less the first's, and for holes the first layer's valence edge less the second's.", "barriers_eV": {"HSE06": {"electrons": 0.341, "holes": -0.573}, "HSE06 with spin–orbit coupling": {"electrons": 0.341, "holes": -0.641}}, "alignment_as_calculated": "of type II, with electrons in the first layer and holes in the second, whose edges lie 0.39 eV apart", "first_layer": {"material": "Si", "cell": "four atoms", "unstrained_a_by_Vegards_law_A": 5.432, "mean_strain_in_plane_percent": 0.63, "strain_along_growth_axis_percent": -0.46, "mean_tensile_stress_in_plane_GPa": 1.2, "mean_bond_lengths_A": {"Si–Si": 2.358}, "band_gap_eV": {"HSE06": 1.032, "HSE06 with spin–orbit coupling": 1.027}, "HSE06_valleys_above_conduction_edge_eV": {"Δ": [0.1, 0.1, -0.0], "X": [0.25, 0.25, 0.16], "L": [1.11, 1.11, 1.11, 1.11], "Γ": [2.2]}, "r2SCAN_splitting_of_top_two_valence_bands_eV": 0.069, "structure_before_relaxing": {"cell_A": [[3.865, 0.0, 0.0], [0.0, 3.865, 0.0], [0.0, 0.0, 5.4]], "symbols": ["Si", "Si", "Si", "Si"], "positions_A": [[0.0, 0.0, 0.675], [1.933, 0.0, 2.025], [1.933, 1.933, 3.375], [0.0, 1.933, 4.725]]}, "structure_after_relaxing": {"cell_A": [[3.865, 0.0, 0.0], [0.0, 3.865, 0.0], [0.0, 0.0, 5.407]], "symbols": ["Si", "Si", "Si", "Si"], "positions_A": [[-0.0, 0.0, 0.676], [1.933, -0.0, 2.028], [1.933, 1.933, 3.379], [0.0, 1.933, 4.731]]}}, "second_layer": {"material": "Si0.3125Ge0.6875", "cell": "one special quasirandom structure of 32 atoms", "unstrained_a_by_Vegards_law_A": 5.582, "mean_strain_in_plane_percent": -2.08, "strain_along_growth_axis_percent": 1.31, "mean_tensile_stress_in_plane_GPa": -3.3, "mean_bond_lengths_A": {"Ge–Ge": 2.419, "Si–Ge": 2.38, "Si–Si": 2.344}, "band_gap_eV": {"HSE06": 0.8, "HSE06 with spin–orbit coupling": 0.727}, "HSE06_valleys_above_conduction_edge_eV": {"Δ": [0.0, 0.0, 0.29], "X": [0.14, 0.14, 0.38], "L": [0.38, 0.38, 0.39, 0.38], "Γ": [1.28]}, "splitting_of_top_two_valence_bands_from_its_parents_under_this_strain_eV": 0.108, "small_cells_own_highest_level_above_the_valence_edge_eV": -0.002, "structure_before_relaxing": {"cell_A": [[7.73, 0.0, 0.0], [0.0, 7.73, 0.0], [0.0, 0.0, 11.387]], "symbols": ["Si", "Si", "Ge", "Ge", "Si", "Ge", "Si", "Si", "Si", "Ge", "Ge", "Ge", "Ge", "Ge", "Si", "Ge", "Ge", "Ge", "Ge", "Si", "Ge", "Ge", "Ge", "Ge", "Ge", "Ge", "Ge", "Ge", "Ge", "Ge", "Si", "Si"], "positions_A": [[0.0, 0.0, 0.712], [1.933, 0.0, 2.135], [1.933, 1.933, 3.558], [0.0, 1.933, 4.982], [0.0, 0.0, 6.405], [1.933, 0.0, 7.828], [1.933, 1.933, 9.252], [0.0, 1.933, 10.675], [0.0, 3.865, 0.712], [1.933, 3.865, 2.135], [1.933, 5.798, 3.558], [0.0, 5.798, 4.982], [0.0, 3.865, 6.405], [1.933, 3.865, 7.828], [1.933, 5.798, 9.252], [0.0, 5.798, 10.675], [3.865, 0.0, 0.712], [5.798, 0.0, 2.135], [5.798, 1.933, 3.558], [3.865, 1.933, 4.982], [3.865, 0.0, 6.405], [5.798, 0.0, 7.828], [5.798, 1.933, 9.252], [3.865, 1.933, 10.675], [3.865, 3.865, 0.712], [5.798, 3.865, 2.135], [5.798, 5.798, 3.558], [3.865, 5.798, 4.982], [3.865, 3.865, 6.405], [5.798, 3.865, 7.828], [5.798, 5.798, 9.252], [3.865, 5.798, 10.675]]}, "structure_after_relaxing": {"cell_A": [[7.73, 0.0, 0.0], [0.0, 7.73, 0.0], [0.0, 0.0, 11.31]], "symbols": ["Si", "Si", "Ge", "Ge", "Si", "Ge", "Si", "Si", "Si", "Ge", "Ge", "Ge", "Ge", "Ge", "Si", "Ge", "Ge", "Ge", "Ge", "Si", "Ge", "Ge", "Ge", "Ge", "Ge", "Ge", "Ge", "Ge", "Ge", "Ge", "Si", "Si"], "positions_A": [[0.028, 0.023, 0.697], [1.911, 0.001, 2.09], [1.951, 1.903, 3.523], [0.003, 1.903, 4.976], [0.005, -0.007, 6.386], [1.906, 0.003, 7.809], [1.898, 1.928, 9.214], [0.031, 1.928, 10.63], [0.006, 3.841, 0.674], [1.907, 3.864, 2.093], [1.917, 5.827, 3.498], [0.009, 5.828, 4.97], [0.007, 3.873, 6.38], [1.932, 3.862, 7.832], [1.949, 5.802, 9.209], [0.004, 5.801, 10.609], [3.835, -0.03, 0.692], [5.82, 0.005, 2.083], [5.778, 1.929, 3.546], [3.859, 1.928, 4.942], [3.86, 0.026, 6.362], [5.823, -0.023, 7.784], [5.836, 1.924, 9.221], [3.837, 1.924, 10.581], [3.862, 3.896, 0.667], [5.826, 3.86, 2.087], [5.813, 5.801, 3.522], [3.856, 5.8, 4.936], [3.855, 3.837, 6.358], [5.796, 3.888, 7.809], [5.781, 5.808, 9.214], [3.861, 5.808, 10.56]]}}, "superlattice_before_relaxing": {"cell_A": [[7.73, 0.0, 0.0], [0.0, 7.73, 0.0], [0.0, 0.0, 33.186]], "symbols": ["Si", "Si", "Si", "Si", "Si", "Si", "Si", "Si", "Si", "Si", "Si", "Si", "Si", "Si", "Si", "Si", "Si", "Si", "Si", "Si", "Si", "Si", "Si", "Si", "Si", "Si", "Si", "Si", "Si", "Si", "Si", "Si", "Si", "Si", "Si", "Si", "Si", "Si", "Si", "Si", "Si", "Si", "Si", "Si", "Si", "Si", "Si", "Si", "Si", "Si", "Ge", "Ge", "Si", "Ge", "Si", "Si", "Si", "Ge", "Ge", "Ge", "Ge", "Ge", "Si", "Ge", "Ge", "Ge", "Ge", "Si", "Ge", "Ge", "Ge", "Ge", "Ge", "Ge", "Ge", "Ge", "Ge", "Ge", "Si", "Si", "Si", "Si", "Ge", "Ge", "Si", "Ge", "Ge", "Ge", "Ge", "Ge", "Ge", "Si", "Ge", "Ge", "Ge", "Ge"], "positions_A": [[0.0, 0.0, 0.676], [1.933, 0.0, 2.028], [1.933, 1.933, 3.379], [0.0, 1.933, 4.731], [0.0, 0.0, 6.083], [1.933, 0.0, 7.435], [1.933, 1.933, 8.787], [0.0, 1.933, 10.138], [0.0, 0.0, 11.49], [1.933, 0.0, 12.842], [1.933, 1.933, 14.194], [0.0, 1.933, 15.546], [0.0, 3.865, 0.676], [1.933, 3.865, 2.028], [1.933, 5.798, 3.379], [0.0, 5.798, 4.731], [0.0, 3.865, 6.083], [1.933, 3.865, 7.435], [1.933, 5.798, 8.787], [0.0, 5.798, 10.138], [0.0, 3.865, 11.49], [1.933, 3.865, 12.842], [1.933, 5.798, 14.194], [0.0, 5.798, 15.546], [3.865, 0.0, 0.676], [5.798, 0.0, 2.028], [5.798, 1.933, 3.379], [3.865, 1.933, 4.731], [3.865, 0.0, 6.083], [5.798, 0.0, 7.435], [5.798, 1.933, 8.787], [3.865, 1.933, 10.138], [3.865, 0.0, 11.49], [5.798, 0.0, 12.842], [5.798, 1.933, 14.194], [3.865, 1.933, 15.546], [3.865, 3.865, 0.676], [5.798, 3.865, 2.028], [5.798, 5.798, 3.379], [3.865, 5.798, 4.731], [3.865, 3.865, 6.083], [5.798, 3.865, 7.435], [5.798, 5.798, 8.787], [3.865, 5.798, 10.138], [3.865, 3.865, 11.49], [5.798, 3.865, 12.842], [5.798, 5.798, 14.194], [3.865, 5.798, 15.546], [0.028, 0.023, 16.918], [1.911, 0.001, 18.311], [1.951, 1.903, 19.745], [0.003, 1.903, 21.198], [0.005, 7.723, 22.607], [1.906, 0.003, 24.03], [1.898, 1.928, 25.436], [0.031, 1.928, 26.851], [0.006, 3.841, 16.896], [1.907, 3.864, 18.314], [1.917, 5.827, 19.72], [0.009, 5.828, 21.192], [0.007, 3.873, 22.602], [1.932, 3.862, 24.054], [1.949, 5.802, 25.431], [0.004, 5.801, 26.83], [3.835, 7.701, 16.914], [5.82, 0.005, 18.304], [5.778, 1.929, 19.767], [3.859, 1.928, 21.164], [3.86, 0.026, 22.584], [5.823, 7.708, 24.005], [5.836, 1.924, 25.443], [3.837, 1.924, 26.802], [3.862, 3.896, 16.888], [5.826, 3.86, 18.308], [5.813, 5.801, 19.744], [3.856, 5.8, 21.158], [3.855, 3.837, 22.58], [5.796, 3.888, 24.031], [5.781, 5.808, 25.435], [3.861, 5.808, 26.782], [0.028, 0.023, 28.228], [1.911, 0.001, 29.621], [1.951, 1.903, 31.054], [0.003, 1.903, 32.508], [0.006, 3.841, 28.206], [1.907, 3.864, 29.624], [1.917, 5.827, 31.03], [0.009, 5.828, 32.501], [3.835, 7.701, 28.223], [5.82, 0.005, 29.614], [5.778, 1.929, 31.077], [3.859, 1.928, 32.473], [3.862, 3.896, 28.198], [5.826, 3.86, 29.618], [5.813, 5.801, 31.054], [3.856, 5.8, 32.467]]}, "superlattice_after_relaxing": {"cell_A": [[7.73, 0.0, 0.0], [0.0, 7.73, 0.0], [0.0, 0.0, 33.186]], "symbols": ["Si", "Si", "Si", "Si", "Si", "Si", "Si", "Si", "Si", "Si", "Si", "Si", "Si", "Si", "Si", "Si", "Si", "Si", "Si", "Si", "Si", "Si", "Si", "Si", "Si", "Si", "Si", "Si", "Si", "Si", "Si", "Si", "Si", "Si", "Si", "Si", "Si", "Si", "Si", "Si", "Si", "Si", "Si", "Si", "Si", "Si", "Si", "Si", "Si", "Si", "Ge", "Ge", "Si", "Ge", "Si", "Si", "Si", "Ge", "Ge", "Ge", "Ge", "Ge", "Si", "Ge", "Ge", "Ge", "Ge", "Si", "Ge", "Ge", "Ge", "Ge", "Ge", "Ge", "Ge", "Ge", "Ge", "Ge", "Si", "Si", "Si", "Si", "Ge", "Ge", "Si", "Ge", "Ge", "Ge", "Ge", "Ge", "Ge", "Si", "Ge", "Ge", "Ge", "Ge"], "positions_A": [[0.0, 0.004, 0.716], [1.942, 0.004, 2.042], [1.936, 1.934, 3.392], [-0.0, 1.933, 4.736], [-0.001, -0.001, 6.083], [1.932, -0.0, 7.434], [1.933, 1.933, 8.784], [-0.001, 1.933, 10.132], [0.0, -0.001, 11.477], [1.928, -0.001, 12.828], [1.925, 1.933, 14.173], [0.005, 1.928, 15.542], [0.006, 3.862, 0.705], [1.94, 3.861, 2.038], [1.938, 5.797, 3.384], [-0.001, 5.797, 4.729], [-0.0, 3.867, 6.084], [1.932, 3.865, 7.434], [1.933, 5.797, 8.784], [-0.001, 5.797, 10.13], [-0.002, 3.866, 11.48], [1.928, 3.866, 12.828], [1.92, 5.797, 14.177], [0.005, 5.801, 15.556], [3.865, 0.023, 0.677], [5.788, 0.004, 2.04], [5.795, 1.935, 3.389], [3.866, 1.933, 4.741], [3.866, -0.001, 6.087], [5.798, -0.0, 7.434], [5.797, 1.933, 8.783], [3.866, 1.933, 10.136], [3.866, -0.0, 11.485], [5.803, -0.001, 12.83], [5.805, 1.927, 14.183], [3.861, 1.93, 15.504], [3.859, 3.841, 0.67], [5.79, 3.861, 2.028], [5.792, 5.795, 3.381], [3.866, 5.797, 4.737], [3.865, 3.866, 6.087], [5.798, 3.865, 7.434], [5.797, 5.798, 8.783], [3.866, 5.797, 10.135], [3.867, 3.865, 11.488], [5.803, 3.866, 12.839], [5.81, 5.803, 14.187], [3.861, 5.802, 15.503], [0.024, 0.009, 16.912], [1.909, 0.009, 18.303], [1.947, 1.901, 19.747], [0.004, 1.902, 21.204], [0.006, 7.722, 22.61], [1.906, 0.003, 24.034], [1.897, 1.927, 25.44], [0.032, 1.927, 26.856], [0.001, 3.856, 16.889], [1.903, 3.857, 18.311], [1.919, 5.829, 19.711], [0.01, 5.829, 21.19], [0.009, 3.874, 22.605], [1.932, 3.862, 24.059], [1.949, 5.803, 25.434], [0.005, 5.802, 26.832], [3.837, 7.731, 16.902], [5.82, 0.007, 18.306], [5.78, 1.928, 19.772], [3.858, 1.928, 21.164], [3.859, 0.027, 22.586], [5.823, 7.706, 24.008], [5.838, 1.923, 25.446], [3.836, 1.923, 26.804], [3.865, 3.865, 16.889], [5.828, 3.858, 18.314], [5.81, 5.802, 19.745], [3.854, 5.8, 21.158], [3.854, 3.837, 22.581], [5.795, 3.889, 24.034], [5.781, 5.808, 25.439], [3.861, 5.81, 26.782], [0.03, 0.022, 28.232], [1.91, -0.0, 29.627], [1.957, 1.906, 31.055], [0.005, 1.928, 32.5], [0.007, 3.841, 28.207], [1.91, 3.865, 29.624], [1.918, 5.824, 31.04], [0.004, 5.803, 32.514], [3.834, 7.699, 28.227], [5.821, 0.006, 29.618], [5.772, 1.933, 31.077], [3.859, 1.928, 32.488], [3.862, 3.897, 28.195], [5.824, 3.859, 29.615], [5.813, 5.797, 31.054], [3.862, 5.8, 32.483]]}, "run_times": ["r²SCAN+rVV10 relaxation of a strained layer in VASP, 2 runs (4 to 32 atoms): 43 to 1,391 s each on 16 vCPUs (Intel Xeon).", "r²SCAN and HSE06 levels of a strained layer in VASP, 2 runs (4 to 32 atoms): 19 to 1,933 s each on 16 vCPUs (Intel Xeon).", "r²SCAN levels of a strained layer, without and with spin–orbit coupling, in VASP, 2 runs (4 to 32 atoms): 26 to 715 s each on 16 vCPUs (AMD EPYC, Intel Xeon).", "r²SCAN relaxation of the superlattice in VASP (96 atoms): 291 s on 60 vCPUs (Intel Xeon)."]}